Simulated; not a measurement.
{"formula": "Sc3PbB", "space_group": "Pm-3m", "property": "Seebeck coefficient against doping and temperature", "of": {"carriers": "holes"}, "method": {"name": "Boltzmann equation at a constant relaxation time, on HSE06's bands with spin–orbit coupling", "program": "The DFT code and BoltzTraP2 26.3.1", "known_error": "In our tests on five undoped semimetals at 300 K, it had the wrong sign in two, and missed the measured coefficients by 8 to 79 μV/K, while it gave another, Fe₂VAl, a false gap of about 1 eV. In later tests with the DFT code on ScAs and WSi₂, whose bands overlap by over 1 eV, it had the right signs, and missed their small coefficients by up to 7 μV/K. Our only test on a doped crystal whose bands overlap by over 0.1 eV in r²SCAN was Cu₃SbSe₄, which is really a semiconductor, and there it missed measured coefficients by up to 370 μV/K. Our tests had bands that were fitted to HSE06's levels at fewer k-points."}, "notes": ["Each mass is that of one parabolic band with as many holes and the same conductivity or Seebeck coefficient. Those are of the holes alone, and count the undoped crystal's own among them.", "While one sign of carrier conducts, the coefficient depends on how the relaxation time changes with energy, and not on its length. The second set of values has scattering in proportion to the density of states, which in doped crystals missed measurements by more, nearly always falling short, and sometimes had the wrong sign. Among undoped semimetals it had the measured sign in CoSi, NbP, NbAs, TaAs and ScAs, but on r²SCAN's bands not in Fe₂VAl.", "Doping only moves the Fermi level in the static crystal's bands, which is crude at 10²¹ per cm³. Phonon drag and polarons are left out, and whether the crystal can be so doped or so heated isn't calculated."], "caution": "Some of these results are doubtful; see the notes after them.", "values": {"net_doping_per_cm3": [1e+18, 1e+19, 1e+20, 1e+21], "seebeck_coefficient_microvolt_per_K": {"300 K": [15, 16, 24, 41], "600 K": [24, 25, 33, 70], "900 K": [30, 31, 39, 79]}, "seebeck_coefficient_with_scattering_by_density_of_states_microvolt_per_K": {"300 K": [-32, -30, -17, 34], "600 K": [-17, -16, -9, 51], "900 K": [2, 3, 7, 51]}, "conductivity_over_relaxation_time_1e18_per_ohm_m_s": {"300 K": [26, 26, 27, 46], "600 K": [32, 32, 32, 51], "900 K": [39, 39, 39, 56]}, "undoped_seebeck_coefficient_microvolt_per_K": {"300 K": 15, "600 K": 24, "900 K": 30}, "undoped_seebeck_coefficient_with_scattering_by_density_of_states_microvolt_per_K": {"300 K": -32, "600 K": -17, "900 K": 2}, "undoped_conductivity_over_relaxation_time_1e18_per_ohm_m_s": {"300 K": 26, "600 K": 32, "900 K": 39}, "undoped_carriers_of_each_sign_per_cm3": {"300 K": 1.8e+20, "600 K": 2.8e+20, "900 K": 4.1e+20}, "fermi_level_below_the_valence_band_top_eV": {"300 K": [0.15, 0.15, 0.16, 0.27], "600 K": [0.14, 0.14, 0.15, 0.27], "900 K": [0.13, 0.13, 0.15, 0.26]}, "conductivity_mass_in_electron_masses": {"300 K": [0.41, 0.41, 0.43, 0.63], "600 K": [0.52, 0.52, 0.53, 0.62], "900 K": [0.58, 0.58, 0.59, 0.64]}, "seebeck_mass_in_electron_masses": {"300 K": [1.7, 1.8, 1.8, 1.6], "600 K": [1.6, 1.6, 1.7, 1.7], "900 K": [1.6, 1.6, 1.6, 1.6]}, "highest_power_factor_over_relaxation_time_1e10_W_per_m_K2_s": {"300 K": 7.6, "600 K": 24, "900 K": 35}, "doping_at_that_power_factor_per_cm3": {"300 K": 1e+21, "600 K": 1e+21, "900 K": 1e+21}, "seebeck_coefficient_at_that_power_factor_microvolt_per_K": {"300 K": 41, "600 K": 70, "900 K": 79}, "overlap_of_these_bands_eV": 0.24}, "structure": {"cell": {"a": 4.671}, "sites": [["Sc", "3c", 0, 0.5, 0.5], ["Pb", "1a", 0, 0, 0], ["B", "1b", 0.5, 0.5, 0.5]], "relaxed_in": "r²SCAN", "starting_structure": "a measured one from the Crystallography Open Database"}, "ground_state": {"method": "r²SCAN", "program": "dft", "energy_above_hull_meV_per_atom": 0, "magnetic_order": "none"}, "notes_on_the_results": {"notes": ["Those differ slightly, which adds to the error of any difference between the runs, and can by itself fail a check.", "HSE06's levels were calculated at every k-point. A rough fit to them, from r²SCAN's bands, served only to choose the first of those k-points.", "The bands have an overlap of 0.24 eV, against an overlap of 0.12 eV in r²SCAN with spin–orbit coupling. A narrow gap or an overlap can change much with the method, and these results with it.", "Within 0.3 eV of their top, the valence bands have maxima at Γ (one valley) and at a point near k = (0.13, 0.13, 0) (12 valleys, 0.14 eV lower). Here k is in the reciprocal axes of the conventional cell. Valleys with a barrier of under 15 meV between them count as one. Where two bands cross, the interpolation can make the crossing look like a valley.", "The sums count the calculated bands' states within 1.2 eV of the band edges, with BoltzTraP2's limit on the Fermi function's argument (fd._FD_XMAX) set to 60. For the second set, our script finds the mean squared velocity at each energy in bins of 0.005 meV, on up to eight randomly shifted k-meshes.", "BoltzTraP2 interpolated the bands from 267 k-points that symmetry leaves distinct, and misses further points near the edges by about 2 meV. As a check, the sums were repeated with those further points in the interpolation, and on a coarser mesh of the interpolated bands, each time with other random shifts. That changes the given tables of Seebeck coefficients and conductivities by 1% or less, with a coefficient's size taken as at least 86 μV/K and at most 500.", "If the real crystal has a gap, even HSE06 may leave it too narrow or closed, since the structure was relaxed without one, which can move the bonds that set it.", "The undoped crystal's own electrons and holes change the coefficient by 10 μV/K or more up to 10²⁰ per cm³ at 300 K, up to 10²¹ at 600 K and up to 10²¹ at 900 K, and the second set's often at heavier doping and lower temperature too. Those values hang on the overlap, and on giving electrons and holes the same relaxation time.", "The undoped values hang on the overlap, and the coefficient above all on the assumption that electrons and holes have the same relaxation time. At 300 and 600 K the two sets disagree even in its sign, so the bands alone don't settle it.", "The highest power factor is sought among the dopings of 10¹⁷ to 10²¹ per cm³ that give the coefficient the carriers' own sign, and leave the Fermi level within 0.5 eV of the overlap. At 300, 600 and 900 K it is still rising at one of those limits. At 300, 600 and 900 K its coefficient is under 100 μV/K in size, so the carriers' own conduction of heat would leave a poor thermoelectric."]}, "run_times": {"this_property": ["r²SCAN+SOC single point with band energies, 3 runs (5 atoms, 500 k-points): from 10 s (bands at 10 k-points) to 16 s (bands at 35 k-points) on 4 vCPUs (AMD EPYC), summing to 40 s.", "r²SCAN+SOC single point with band energies, 3 runs (5 atoms, 500 k-points): from 7 s (bands at 55 k-points) to 11 s (bands at 206 k-points) on 16 vCPUs (AMD EPYC), summing to 28 s.", "Gaussian-process model of a hybrid's correction to the bands, 4 runs: 2 to 3 s each on 4 vCPUs (Intel Xeon), summing to 9 s.", "HSE06+SOC single point with band energies, 3 runs (5 atoms, 5×5×5 k-mesh, light settings): from 35 s (bands at 13 k-points) to 40 s (bands at 18 k-points) on 16 vCPUs (AMD EPYC), summing to 1.9 min.", "HSE06+SOC single point with band energies, 5 runs (5 atoms, 5×5×5 k-mesh, light settings): from 3.7 min (bands at 7 k-points) to 81 min (bands at 126 k-points) on 16 vCPUs (Intel Xeon), summing to 3.5 h.", "BoltzTraP2, band interpolation and Boltzmann transport, 3 runs (5 atoms, 6 bands): from 27 s (291 irreducible k-points) to 55 s (267 irreducible k-points) on 4 vCPUs (Intel Xeon), summing to 1.9 min.", "BoltzTraP2, band interpolation and search for valleys (5 atoms, 6 bands, 267 irreducible k-points): 18 s on 4 vCPUs (Intel Xeon).", "Together these used 56 vCPU-hours."]}}